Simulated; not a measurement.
{"formula": "DyCuS2", "space_group": "Pnma", "property": "electronic permittivity and Born charges", "method": {"name": "HSE06 perturbation theory, with the ions held, on the structure from r²SCAN", "program": "our DFT code", "known_error": "In our tests of HSE06 on 19 crystals without moments, the electronic permittivity was typically 2% from the measured one, and at worst 35% too low, but no tested crystal had 4f in the core."}, "notes": ["The indices and the reflectance, at normal incidence, hold well below the gap and above the vibrations, and the polarisability is by Clausius and Mossotti's relation. A single permittivity is a mean over directions, and the single index and the reflectance follow from the mean electronic permittivity. The principal indices are listed lowest first, and the birefringence is their spread.", "Tensors have x along a and y in the plane of a and b, and a Born tensor is that of the atom at its site's listed position, with a row for each direction of the field. An element's sites are numbered in the structure's order.", "The structure's stability wasn't tested in HSE06.", "The remaining notes are on the crystal's structure and ground state.", "Dy is calculated as trivalent, with its 4f electrons held in the core, so their moment and levels are left out. Its PAW file is pslibrary's, regenerated with an added f projector that was set by agreement with VASP.", "r²SCAN puts Cu's and Ag's filled d levels too high, so such a compound's gap is typically 0.6 to 1.1 eV too narrow, and can close."], "structure": {"cell": {"a": 13.416, "b": 3.94, "c": 6.238}, "sites": [["Dy", "4c", 0.1342, 0.25, 0.0013], ["Cu", "4c", 0.4567, 0.25, 0.124], ["S", "4c", 0.2973, 0.25, 0.2565], ["S", "4c", 0.4607, 0.25, 0.7467]], "relaxed_in": "r²SCAN", "starting_structure": "a measured one from the Crystallography Open Database"}, "values": {"electronic_permittivity": 6.39, "refractive_index": 2.53, "principal_refractive_indices": [2.441, 2.565, 2.577], "birefringence": 0.136, "reflectance_below_the_gap": 0.188, "electronic_polarisability_Å3_per_formula_unit": 12.6, "electronic_permittivity_tensor": [[5.96, 0, 0], [0, 6.64, 0], [0, 0, 6.58]], "born_charges_e": [{"site": "Dy", "mean": 4.1, "tensor": [[4.04, 0, 0.22], [0, 4.38, 0], [0.38, 0, 3.87]]}, {"site": "Cu", "mean": 0.7, "tensor": [[0.59, 0, -0.04], [0, 0.82, 0], [-0.02, 0, 0.68]]}, {"site": "S1", "mean": -2.44, "tensor": [[-2.59, 0, -1.05], [0, -2.48, 0], [-0.97, 0, -2.25]]}, {"site": "S2", "mean": -2.35, "tensor": [[-2.04, 0, -0.25], [0, -2.72, 0], [-0.09, 0, -2.3]]}]}, "ground_state": {"method": "r²SCAN", "program": "our DFT code", "energy_above_hull_meV_per_atom": 0, "magnetic_order_without_4f_moments": "none"}, "notes_on_the_results": {"notes": ["The field's first k-mesh was too coarse, so HSE06's response is from a finer one."]}, "run_times": {"this_property": ["Our DFT code, HSE06 single point (16 atoms, 12 k-points): 73 s on 16 vCPUs (AMD EPYC).", "Our DFT code, HSE06 DFPT permittivity and Born charges with their ground state (16 atoms, 12 k-points): 12 min on 16 vCPUs (AMD EPYC).", "Our DFT code, HSE06 DFPT permittivity and Born charges with their ground state (16 atoms, 64 k-points): 38 min on 32 vCPUs (AMD EPYC).", "Our DFT code, r²SCAN DFPT permittivity and Born charges with their ground state (16 atoms, 12 k-points): 2.9 min on 4 vCPUs (AMD EPYC).", "Our DFT code, r²SCAN DFPT permittivity and Born charges with their ground state (16 atoms, 48 k-points, 384-point k-mesh for the field's response in a reduced basis): 3.6 min on 16 vCPUs (AMD EPYC).", "Together these used 25 vCPU-hours."]}}